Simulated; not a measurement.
{"step": "cyclo[C(CH)CCHCHCH]* → cyclo[C(C)CCHCHCH]* + H*", "face": "Al₃Sc(111)", "about": "Part of a network of reactions for the thermal atomic layer deposition of Al3Sc on itself. The slab was cut from the crystal at rev-vdW-DF2's lattice (a = 4.094 Å), and is 7.3 Å thick, with its lowest 50% of atoms held and Al and Sc outermost. In rev-vdW-DF2 it had the lowest surface energy of 9 endings of 5 low-index faces that aren't polar, each in its smallest cell, at chemical potentials midway between those of the film's equilibria with its two neighbouring solids. In rev-vdW-DF2's tests of this slab with Cl, CO and an adatom, a finer k-mesh than the energies' moved an energy of adsorption by up to 0.03 eV (2.3%), a wider cell (where the site was the same) by 0.04 eV (2.8%), and more held layers by 0.11 eV (7.6%), where the percentages are of those energies' mean size.", "method": "Plane-wave PAW DFT in our DFT code. rev-vdW-DF2 made the structures and vibrations, from starts that learned potentials proposed, and r²SCAN+rVV10, optB88-vdW and RPBE are single points on those structures. optB88-vdW is close kin to rev-vdW-DF2, so their agreement shows little, and RPBE has no dispersion, so it binds large fragments too weakly. A star marks what is adsorbed. Each fragment is alone in its cell on a clean face, where a film that grows is crowded and rough. Energies are electronic, with no zero-point energy unless they say so. The slab is Al48Sc16, with its lowest 32 atoms held, in a cell of 1.16 nm² by 25 Å, with a dipole correction. Its k-mesh is 2×2 shifted for structures and 3×3 shifted for energies, which are extrapolated from a Gaussian smearing of 0.2 eV. Each energy had a search for lower electronic states. rev-vdW-DF2's also tested for a magnet, and the other methods have spin only where it found one. Wavenumbers are with the slab held still, so by the reduced mass the stretch of a bond to one of its atoms is too low, by up to about half where that atom is much the lighter. Reactants and products are each at their lowest found, and apart, from runs that aren't among those timed here. Atoms count as bonded within 1.22 times the sum of their covalent radii plus 0.1 Å, and hollows of different stacking aren't told apart.", "search": "The learned potential PET-MAD began 18 scans and 40 guesses with the bonds half made, and refined the lowest, which it also tried at 24 other places. Another learned potential climbed from 32 copies of the lowest tops. DFT tried 3 of the lowest paths, and a lower one may exist. Moves between sites and conformers are taken to be faster than the step. One calculator jumped between all these structures, which is the likely cause of any warning on its trajectory's energy.", "known_errors": ["Against 15 barriers of small molecules on Ru, Rh, Ir and NiAl, derived from measurements (three are those of functionals that match molecular beams, one of them RPBE), the mean absolute error was 0.41 eV (46% of the mean size) in rev-vdW-DF2, 0.50 (55%) in r²SCAN+rVV10, 0.35 (39%) in optB88-vdW and 0.16 (18%) in RPBE. On average rev-vdW-DF2 put the 7 from the gas 0.56 eV (77%) too low, the 5 splittings on the surface 0.29 eV (31%) too low and the 3 recombinations 0.28 eV (22%) too high. In rev-vdW-DF2, 29 differences between them of over 0.2 eV (0.87 on average) were 58% off, and 86% had the right sign. So rev-vdW-DF2 missed our pass mark (0.2 eV and 25%, with differences under 50% off and 85% right in sign). RPBE met it. Trends between faces are barely tested. No measured case had a halogen, a precursor or a large ligand, or was on Mo or a silicide.", "A random 162 steps were searched again on PET-MAD alone, about three times as hard and from another seed. In rev-vdW-DF2 its top was over 0.1 eV lower (about 14% of a typical barrier) in 24, and that much higher in 11. Only 10 of the lower ones were converged saddles that lead to the products, and those were at most 0.5 eV lower.", "As a test of the program alone, VASP made r²SCAN+rVV10 single points on the same structures for 1099 steps of smaller fragments without spin. Its barriers differed from our DFT code's by a mean 0.004 eV (0.6% of their mean size), and by at most 0.03."], "outcome": "The top is a saddle that was converged on DFT's forces, with a negative curvature along its mode. DFT relaxations from its two sides gave the structures before and after it. Those could stop at 0.05 eV/Å, so either may be a shelf and no true minimum.", "top_above_the_reactants_eV": {"rev-vdW-DF2": 1.31, "r²SCAN+rVV10": 1.41, "optB88-vdW": 1.34, "RPBE": 1.36, "range": "0.10 eV, 7% of their mean size (0.10 eV without RPBE)"}, "reaction_energy_eV": {"rev-vdW-DF2": 0.49, "r²SCAN+rVV10": 0.5, "optB88-vdW": 0.47, "RPBE": 0.66, "range": "0.19 eV, 36% of their mean size (0.03 eV without RPBE)", "signs": "agree"}, "rates": {"about": "By transition-state theory, at kT/h over the highest in free energy of the top and the two sides, with no tunnelling, diffusion or count of equivalent paths. Where two fragments meet, a constant is per site, and is to be multiplied by both coverages. The adsorbate's atoms vibrate harmonically on a rigid slab, with imaginary modes and those under 50 cm⁻¹ raised to that, which understates the entropy of what is loosely bound.", "°C": [200, 300, 400], "forward": {"rev-vdW-DF2_zero_point_change_to_the_top_eV": -0.16, "rev-vdW-DF2_prefactor_over_the_top_at_300_°C_per_s": "1.1e+13", "log10_rate_constant_per_s": {"rev-vdW-DF2": [0.7, 3.0, 4.5], "r²SCAN+rVV10": [-0.4, 2.0, 3.7], "optB88-vdW": [0.5, 2.7, 4.3], "RPBE": [0.2, 2.5, 4.1], "range": [1.1, 1.0, 0.8], "range_without_RPBE": [1.1, 1.0, 0.8]}}, "backward": {"rev-vdW-DF2_zero_point_change_to_the_top_eV": -0.06, "rev-vdW-DF2_prefactor_over_the_top_at_300_°C_per_s": "3.9e+13", "log10_rate_constant_per_s": {"rev-vdW-DF2": [5.4, 6.9, 8.0], "r²SCAN+rVV10": [4.4, 6.1, 7.3], "optB88-vdW": [4.9, 6.5, 7.6], "RPBE": [6.7, 8.0, 8.9], "range": [2.3, 1.9, 1.6], "range_without_RPBE": [1.0, 0.8, 0.7]}}}, "in_rev-vdW-DF2": {"apart": {"cyclo[C(CH)CCHCHCH]*": "C to 2 Al and 1 Sc (×2); H to 1 Sc; C to 1 Al; C to 1 Sc", "cyclo[C(C)CCHCHCH]*": "C to 2 Al and 1 Sc; C to 1 Al and 1 Sc (×2); C to 1 Sc (×3)", "H*": "H to 2 Al and 1 Sc"}, "along_the_path": {"before": {"eV_against_the_top_on_the_structures_mesh": -1.3, "parting_C1–H2_Å": 1.12, "bonded": "C to 2 Al and 1 Sc (×2); H to 1 Sc; C to 1 Al; C to 1 Sc"}, "top": {"eV_against_the_top_on_the_structures_mesh": 0.0, "parting_C1–H2_Å": 1.64, "bonded": "C to 2 Al and 1 Sc (×2); H to 1 Al and 1 Sc; C to 1 Al; C to 1 Sc"}, "after": {"eV_against_the_top_on_the_structures_mesh": -0.56, "parting_C1–H2_Å": 3.14, "bonded": "C to 2 Al and 1 Sc (×2); H to 2 Al and 1 Sc; C to 1 Al; C to 1 Sc"}}, "at_the_top": {"bonds_to_the_slab_Å": {"C1–Al(s)": [2.06, 2.14], "C1–Sc(s)": [2.14], "H2–Sc(s)": [1.93], "H2–Al(s)": [1.99], "C3–Al(s)": [2.24], "C4–Al(s)": [2.04, 2.3], "C4–Sc(s)": [2.38], "C5–Sc(s)": [2.52]}, "own_bonds_Å": {"C1–C3": 1.45, "C3–C4": 1.5, "C4–C5": 1.44, "C5–C7": 1.41, "C3–C9": 1.42, "C7–C9": 1.4}, "bader_charge_e": -3.22, "bader_charges_e": {"C1": -1.38, "C3": -0.15, "C4": -1.09, "C5": -0.19, "C7": -0.03, "C9": -0.04}, "work_function_eV": {"clean": 4.43, "with_it": 4.38}, "d_band_centre_of_the_bonded_atoms_when_clean_eV": 1.95, "largest_move_of_a_slab_atom_Å": 0.29, "wavenumbers_cm-1": "1114i 72 136 178 220 235 312 444 533 570 632 643 667 726 769 811 875 937 1038 1062 1091 1151 1243 1296 1370 1403 1409 3022 3110 3128", "structure_Å": "C1 0.00 0.00 1.10; H2 -0.46 1.58 1.11; C3 1.22 0.10 1.87; C4 2.55 -0.35 1.34; C5 3.51 0.18 2.27; H6 4.58 -0.08 2.30; C7 2.85 0.90 3.28; H8 3.33 1.39 4.12; C9 1.47 0.86 3.05; H10 0.69 1.35 3.63; Sc(s) -1.60 0.66 -0.15; Al(s) 1.33 0.78 -0.26; Al(s) -0.24 -1.86 0.07; Al(s) -0.29 3.25 0.05; Sc(s) 4.12 0.67 -0.13; Al(s) 2.68 -1.94 0.08"}}, "run_times": ["a search for a fragment's poses with the learned potential PET-MAD (74 atoms): 697 s on 16 vCPUs (AMD EPYC).", "a search for a step's saddles with the learned potential PET-MAD (74 atoms): 486 s on 16 vCPUs (AMD EPYC).", "rev-vdW-DF2 search for a saddle and its ends in our DFT code, with the learned potential PET-MAD choosing the steps, 2 runs (74 atoms): 385 to 467 s each on 16 vCPUs (AMD EPYC).", "rev-vdW-DF2 relaxation of a slab in our DFT code (64 atoms): 17 s on 16 vCPUs (AMD EPYC).", "rev-vdW-DF2 single point on a slab in our DFT code, with a search for lower electronic states, 3 runs (64 to 74 atoms): 14 to 205 s each on 16 vCPUs (AMD EPYC).", "r²SCAN+rVV10 single point on a slab in our DFT code, with a search for lower electronic states, 2 runs (64 to 74 atoms): 59 to 104 s each on 16 vCPUs (AMD EPYC).", "optB88-vdW single point on a slab in our DFT code, with a search for lower electronic states, 2 runs (64 to 74 atoms): 23 to 42 s each on 16 vCPUs (AMD EPYC).", "RPBE single point on a slab in our DFT code, with a search for lower electronic states, 2 runs (64 to 74 atoms): 12 to 31 s each on 16 vCPUs (AMD EPYC).", "searches for saddles and their ends with a learned potential, and not DFT (74 atoms): 18 s on one shared H100.", "rev-vdW-DF2 force constants of an adsorbate by finite differences in our DFT code, 2 runs (74 atoms): 382 to 443 s each on 16 vCPUs (AMD EPYC)."]}